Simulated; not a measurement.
{"series": "On FeF₃(01-12) at its fivefold site, one Fe atom takes 1 of an anionic ligand in exchange for the surface's halide", "what_changes": "the ligand", "about": "These values are gathered from the members' own records, and the series may have further members that aren't given here. A pair of members is compared in the methods that have both. The methods disagree on it if two put it in opposite orders, each by more than any stated margin, and it's otherwise too close to tell if one is within that margin. Signs are counted likewise. A percentage is null where the mean size is within the margin. Agreement between methods doesn't show that they're right.", "quantities": [{"quantity": "the energy to take up the last ligand from its acid, in eV", "methods_and_checks": ["A model of a step in thermal atomic layer etching. Materials and reagents are varied systematically, so this pair needn't be a known or workable etch. Each value is the energy of its equation's right side less the left, so a large positive one is a very unfavourable step. What isn't in square brackets is a gas. Each gas is the one written molecule, though some would condense or form dimers, as those of Al and Ga do strongly. Plane-wave PAW DFT, with no zero-point terms. Learned potentials proposed the structures, r²SCAN+rVV10 converged them, and any other method is a single point on those. RPBE has no dispersion term, so can put a state that dispersion binds, as it does a large adsorbed molecule, far too high. This sort missed our check against the temperatures at which chlorosilanes and TiCl₄ begin to etch fluoride powders, which tests only an order. Over 17 cases, the energy of an atom's whole removal from one flat face in r²SCAN+rVV10 put 28 of 38 like pairs (74%) in the measured order, where the mark was 75% and chance gives 50%. Those cases rest on seven slabs, and no other ligand or sort of surface was tested. With two or more ligands on the atom, one search alone can miss a far lower form. "], "members": [{"member": "Br", "note": "[surface] + HBr → [Fe with 1 Br] + HF. HSE06-D3(BJ) is less sure here.", "r²SCAN+rVV10": -0.27, "HSE06-D3(BJ)": -0.19, "rev-vdW-DF2": -0.24, "RPBE": 0.06, "ωB97M-V": -0.23}, {"member": "CH₃", "note": "[surface] + CH₄ → [Fe with 1 CH₃] + HF. In the surface with 1 CH₃ on its Fe atom and 1 F fewer, the gap has all but closed in r²SCAN+rVV10, and the methods can differ much over that. HSE06-D3(BJ) is less sure here. Its own record lists a doubt.", "r²SCAN+rVV10": 1.48, "HSE06-D3(BJ)": 1.55, "rev-vdW-DF2": 1.04, "RPBE": 1.38}, {"member": "Cl", "note": "[surface] + HCl → [Fe with 1 Cl] + HF. By a learned potential, the surface with 1 Cl on its Fe atom and 1 F fewer is metastable by about 0.3 eV. HSE06-D3(BJ) is less sure here.", "r²SCAN+rVV10": -0.09, "HSE06-D3(BJ)": 0.0, "rev-vdW-DF2": -0.04, "RPBE": 0.24, "ωB97M-V": -0.09}, {"member": "acac", "note": "[surface] + Hacac → [Fe with 1 acac] + HF. acac is acetylacetonate. HSE06-D3(BJ) is less sure here.", "r²SCAN+rVV10": -1.06, "HSE06-D3(BJ)": -0.74, "rev-vdW-DF2": -0.85, "RPBE": 0.14}, {"member": "hfac", "note": "[surface] + Hhfac → [Fe with 1 hfac] + HF. hfac is hexafluoroacetylacetonate. HSE06-D3(BJ) is less sure here.", "r²SCAN+rVV10": -0.93, "HSE06-D3(BJ)": -0.44, "rev-vdW-DF2": -0.51, "RPBE": 0.76, "ωB97M-V": -0.9}], "agreement": {"margin": 0.03, "all methods but RPBE": {"on_each_member's_sign": {"agree": 4, "disagree": 0, "too_close_to_tell": 1}, "on_each_pair's_order": {"agree": 10, "disagree": 0}}, "all methods": {"on_each_member's_sign": {"agree": 1, "disagree": 4}, "on_each_pair's_order": {"agree": 7, "disagree": 3}}, "HSE06-D3(BJ) against r²SCAN+rVV10": {"on_each_member's_sign": {"agree": 4, "disagree": 0, "too_close_to_tell": 1}, "on_each_pair's_order": {"agree": 10, "disagree": 0}, "mean_difference": 0.21, "mean_absolute_difference_as_percent_of_the_mean_size": 27.4, "mean_absolute_difference_in_changes_between_members_as_percent_of_their_mean_size": 18.2}, "rev-vdW-DF2 against r²SCAN+rVV10": {"on_each_member's_sign": {"agree": 5, "disagree": 0}, "on_each_pair's_order": {"agree": 10, "disagree": 0}, "mean_difference": 0.054, "mean_absolute_difference_as_percent_of_the_mean_size": 30.0, "mean_absolute_difference_in_changes_between_members_as_percent_of_their_mean_size": 32.1}, "ωB97M-V against r²SCAN+rVV10": {"on_each_member's_sign": {"agree": 3, "disagree": 0}, "on_each_pair's_order": {"agree": 3, "disagree": 0}, "mean_difference": 0.0233, "mean_absolute_difference_as_percent_of_the_mean_size": 5.4, "mean_absolute_difference_in_changes_between_members_as_percent_of_their_mean_size": 4.8}, "RPBE against r²SCAN+rVV10": {"on_each_member's_sign": {"agree": 1, "disagree": 4}, "on_each_pair's_order": {"agree": 7, "disagree": 3}, "mean_difference": 0.69, "mean_absolute_difference_as_percent_of_the_mean_size": 95.3, "mean_absolute_difference_in_changes_between_members_as_percent_of_their_mean_size": 75.2}}}, {"quantity": "the energy for the atom to leave with its ligands, in eV", "methods_and_checks": ["A model of a step in thermal atomic layer etching. Materials and reagents are varied systematically, so this pair needn't be a known or workable etch. Each value is the energy of its equation's right side less the left, so a large positive one is a very unfavourable step. What isn't in square brackets is a gas. Each gas is the one written molecule, though some would condense or form dimers, as those of Al and Ga do strongly. Plane-wave PAW DFT, with no zero-point terms. Learned potentials proposed the structures, r²SCAN+rVV10 converged them, and any other method is a single point on those. RPBE has no dispersion term, so can put a state that dispersion binds, as it does a large adsorbed molecule, far too high. This sort missed our check against the temperatures at which chlorosilanes and TiCl₄ begin to etch fluoride powders, which tests only an order. Over 17 cases, the energy of an atom's whole removal from one flat face in r²SCAN+rVV10 put 28 of 38 like pairs (74%) in the measured order, where the mark was 75% and chance gives 50%. Those cases rest on seven slabs, and no other ligand or sort of surface was tested. With two or more ligands on the atom, one search alone can miss a far lower form. "], "members": [{"member": "Br", "note": "[Fe with 1 Br] → [vacancy] + FeF₂Br. In r²SCAN+rVV10 the vacancy can heal by 0.5 eV. HSE06-D3(BJ) is less sure here.", "r²SCAN+rVV10": 4.74, "HSE06-D3(BJ)": 4.12, "rev-vdW-DF2": 3.67, "RPBE": 2.03, "ωB97M-V": 4.77}, {"member": "CH₃", "note": "[Fe with 1 CH₃] → [vacancy] + FeF₂(CH₃). In the surface with 1 CH₃ on its Fe atom and 1 F fewer, the gap has all but closed in r²SCAN+rVV10, and the methods can differ much over that. In r²SCAN+rVV10 the vacancy can heal by 0.5 eV. HSE06-D3(BJ) is less sure here. Its own record lists a doubt.", "r²SCAN+rVV10": 4.52, "HSE06-D3(BJ)": 3.97, "rev-vdW-DF2": 3.63, "RPBE": 2.05}, {"member": "Cl", "note": "[Fe with 1 Cl] → [vacancy] + FeF₂Cl. By a learned potential, the surface with 1 Cl on its Fe atom and 1 F fewer is metastable by about 0.3 eV. In r²SCAN+rVV10 the vacancy can heal by 0.5 eV. HSE06-D3(BJ) is less sure here.", "r²SCAN+rVV10": 4.69, "HSE06-D3(BJ)": 4.05, "rev-vdW-DF2": 3.62, "RPBE": 2.01, "ωB97M-V": 4.73}, {"member": "acac", "note": "[Fe with 1 acac] → [vacancy] + FeF₂(acac). In r²SCAN+rVV10 the vacancy can heal by 0.5 eV. HSE06-D3(BJ) is less sure here.", "r²SCAN+rVV10": 4.93, "HSE06-D3(BJ)": 4.1, "rev-vdW-DF2": 3.87, "RPBE": 1.71}, {"member": "hfac", "note": "[Fe with 1 hfac] → [vacancy] + FeF₂(hfac). In r²SCAN+rVV10 the vacancy can heal by 0.5 eV. HSE06-D3(BJ) is less sure here.", "r²SCAN+rVV10": 4.98, "HSE06-D3(BJ)": 3.99, "rev-vdW-DF2": 3.7, "RPBE": 1.26, "ωB97M-V": 4.95}], "agreement": {"margin": 0.03, "all methods but RPBE": {"on_each_member's_sign": {"agree": 5, "disagree": 0}, "on_each_pair's_order": {"agree": 4, "disagree": 3, "too_close_to_tell": 3}}, "all methods": {"on_each_member's_sign": {"agree": 5, "disagree": 0}, "on_each_pair's_order": {"agree": 0, "disagree": 8, "too_close_to_tell": 2}}, "HSE06-D3(BJ) against r²SCAN+rVV10": {"on_each_member's_sign": {"agree": 5, "disagree": 0}, "on_each_pair's_order": {"agree": 5, "disagree": 3, "too_close_to_tell": 2}, "mean_difference": -0.726, "mean_absolute_difference_as_percent_of_the_mean_size": 15.2, "mean_absolute_difference_in_changes_between_members_as_percent_of_their_mean_size": 94.0}, "rev-vdW-DF2 against r²SCAN+rVV10": {"on_each_member's_sign": {"agree": 5, "disagree": 0}, "on_each_pair's_order": {"agree": 7, "disagree": 1, "too_close_to_tell": 2}, "mean_difference": -1.07, "mean_absolute_difference_as_percent_of_the_mean_size": 22.5, "mean_absolute_difference_in_changes_between_members_as_percent_of_their_mean_size": 68.1}, "ωB97M-V against r²SCAN+rVV10": {"on_each_member's_sign": {"agree": 3, "disagree": 0}, "on_each_pair's_order": {"agree": 3, "disagree": 0}, "mean_difference": 0.0133, "mean_absolute_difference_as_percent_of_the_mean_size": 0.7, "mean_absolute_difference_in_changes_between_members_as_percent_of_their_mean_size": 24.1}, "RPBE against r²SCAN+rVV10": {"on_each_member's_sign": {"agree": 5, "disagree": 0}, "on_each_pair's_order": {"agree": 0, "disagree": 8, "too_close_to_tell": 2}, "mean_difference": -2.96, "mean_absolute_difference_as_percent_of_the_mean_size": 62.0, "mean_absolute_difference_in_changes_between_members_as_percent_of_their_mean_size": 262.1}}}, {"quantity": "the energy of the whole removal from this site, in eV", "methods_and_checks": ["A model of a step in thermal atomic layer etching. Materials and reagents are varied systematically, so this pair needn't be a known or workable etch. Each value is the energy of its equation's right side less the left, so a large positive one is a very unfavourable step. What isn't in square brackets is a gas. Each gas is the one written molecule, though some would condense or form dimers, as those of Al and Ga do strongly. Plane-wave PAW DFT, with no zero-point terms. Learned potentials proposed the structures, r²SCAN+rVV10 converged them, and any other method is a single point on those. RPBE has no dispersion term, so can put a state that dispersion binds, as it does a large adsorbed molecule, far too high. This sort missed our check against the temperatures at which chlorosilanes and TiCl₄ begin to etch fluoride powders, which tests only an order. Over 17 cases, the energy of an atom's whole removal from one flat face in r²SCAN+rVV10 put 28 of 38 like pairs (74%) in the measured order, where the mark was 75% and chance gives 50%. Those cases rest on seven slabs, and no other ligand or sort of surface was tested. With two or more ligands on the atom, one search alone can miss a far lower form. "], "members": [{"member": "Br", "note": "[surface] + HBr → [vacancy] + FeF₂Br + HF. In r²SCAN+rVV10 the vacancy can heal by 0.5 eV. HSE06-D3(BJ) is less sure here.", "r²SCAN+rVV10": 4.47, "HSE06-D3(BJ)": 3.93, "rev-vdW-DF2": 3.43, "RPBE": 2.09, "ωB97M-V": 4.54}, {"member": "CH₃", "note": "[surface] + CH₄ → [vacancy] + FeF₂(CH₃) + HF. The Fe ion's spin changes, on which methods differ much. In r²SCAN+rVV10 the vacancy can heal by 0.5 eV. HSE06-D3(BJ) is less sure here. Its own record lists a doubt.", "r²SCAN+rVV10": 6.0, "HSE06-D3(BJ)": 5.52, "rev-vdW-DF2": 4.67, "RPBE": 3.44, "ωB97M-V": 6.02}, {"member": "Cl", "note": "[surface] + HCl → [vacancy] + FeF₂Cl + HF. In r²SCAN+rVV10 the vacancy can heal by 0.5 eV. HSE06-D3(BJ) is less sure here.", "r²SCAN+rVV10": 4.6, "HSE06-D3(BJ)": 4.06, "rev-vdW-DF2": 3.58, "RPBE": 2.24, "ωB97M-V": 4.64}, {"member": "acac", "note": "[surface] + Hacac → [vacancy] + FeF₂(acac) + HF. In r²SCAN+rVV10 the vacancy can heal by 0.5 eV. HSE06-D3(BJ) is less sure here.", "r²SCAN+rVV10": 3.87, "HSE06-D3(BJ)": 3.36, "rev-vdW-DF2": 3.01, "RPBE": 1.84, "ωB97M-V": 3.84}, {"member": "hfac", "note": "[surface] + Hhfac → [vacancy] + FeF₂(hfac) + HF. In r²SCAN+rVV10 the vacancy can heal by 0.5 eV. HSE06-D3(BJ) is less sure here.", "r²SCAN+rVV10": 4.05, "HSE06-D3(BJ)": 3.55, "rev-vdW-DF2": 3.19, "RPBE": 2.02, "ωB97M-V": 4.05}], "agreement": {"margin": 0.03, "all methods but RPBE": {"on_each_member's_sign": {"agree": 5, "disagree": 0}, "on_each_pair's_order": {"agree": 10, "disagree": 0}}, "all methods": {"on_each_member's_sign": {"agree": 5, "disagree": 0}, "on_each_pair's_order": {"agree": 10, "disagree": 0}}, "HSE06-D3(BJ) against r²SCAN+rVV10": {"on_each_member's_sign": {"agree": 5, "disagree": 0}, "on_each_pair's_order": {"agree": 10, "disagree": 0}, "mean_difference": -0.514, "mean_absolute_difference_as_percent_of_the_mean_size": 11.2, "mean_absolute_difference_in_changes_between_members_as_percent_of_their_mean_size": 3.3}, "rev-vdW-DF2 against r²SCAN+rVV10": {"on_each_member's_sign": {"agree": 5, "disagree": 0}, "on_each_pair's_order": {"agree": 10, "disagree": 0}, "mean_difference": -1.02, "mean_absolute_difference_as_percent_of_the_mean_size": 22.2, "mean_absolute_difference_in_changes_between_members_as_percent_of_their_mean_size": 23.3}, "ωB97M-V against r²SCAN+rVV10": {"on_each_member's_sign": {"agree": 5, "disagree": 0}, "on_each_pair's_order": {"agree": 10, "disagree": 0}, "mean_difference": 0.02, "mean_absolute_difference_as_percent_of_the_mean_size": 0.7, "mean_absolute_difference_in_changes_between_members_as_percent_of_their_mean_size": 5.0}, "RPBE against r²SCAN+rVV10": {"on_each_member's_sign": {"agree": 5, "disagree": 0}, "on_each_pair's_order": {"agree": 10, "disagree": 0}, "mean_difference": -2.27, "mean_absolute_difference_as_percent_of_the_mean_size": 49.4, "mean_absolute_difference_in_changes_between_members_as_percent_of_their_mean_size": 29.3}}}, {"quantity": "the energy of the whole removal from the bulk crystal, in eV", "methods_and_checks": ["A model of a step in thermal atomic layer etching. Materials and reagents are varied systematically, so this pair needn't be a known or workable etch. Each value is the energy of its equation's right side less the left, so a large positive one is a very unfavourable step. What isn't in square brackets is a gas. Each gas is the one written molecule, though some would condense or form dimers, as those of Al and Ga do strongly. Plane-wave PAW DFT, with no zero-point terms. Learned potentials proposed the structures, r²SCAN+rVV10 converged them, and any other method is a single point on those. RPBE has no dispersion term, so can put a state that dispersion binds, as it does a large adsorbed molecule, far too high. This sort missed our check against the temperatures at which chlorosilanes and TiCl₄ begin to etch fluoride powders, which tests only an order. Over 17 cases, the energy of an atom's whole removal from one flat face in r²SCAN+rVV10 put 28 of 38 like pairs (74%) in the measured order, where the mark was 75% and chance gives 50%. Those cases rest on seven slabs, and no other ligand or sort of surface was tested. With two or more ligands on the atom, one search alone can miss a far lower form. "], "members": [{"member": "Br", "note": "[Fe's share of the crystal] + HBr → FeF₂Br + HF.", "r²SCAN+rVV10": 2.53, "HSE06-D3(BJ)": 2.15, "rev-vdW-DF2": 1.79, "RPBE": 0.8, "ωB97M-V": 2.59}, {"member": "CH₃", "note": "[Fe's share of the crystal] + CH₄ → FeF₂(CH₃) + HF. The Fe ion's spin changes, on which methods differ much. Its own record lists a doubt.", "r²SCAN+rVV10": 4.07, "HSE06-D3(BJ)": 3.75, "rev-vdW-DF2": 3.03, "RPBE": 2.14, "ωB97M-V": 4.07}, {"member": "Cl", "note": "[Fe's share of the crystal] + HCl → FeF₂Cl + HF.", "r²SCAN+rVV10": 2.66, "HSE06-D3(BJ)": 2.28, "rev-vdW-DF2": 1.93, "RPBE": 0.95, "ωB97M-V": 2.7}, {"member": "acac", "note": "[Fe's share of the crystal] + Hacac → FeF₂(acac) + HF.", "r²SCAN+rVV10": 1.94, "HSE06-D3(BJ)": 1.58, "rev-vdW-DF2": 1.37, "RPBE": 0.55, "ωB97M-V": 1.89}, {"member": "hfac", "note": "[Fe's share of the crystal] + Hhfac → FeF₂(hfac) + HF.", "r²SCAN+rVV10": 2.12, "HSE06-D3(BJ)": 1.78, "rev-vdW-DF2": 1.54, "RPBE": 0.72, "ωB97M-V": 2.1}], "agreement": {"margin": 0.03, "all methods but RPBE": {"on_each_member's_sign": {"agree": 5, "disagree": 0}, "on_each_pair's_order": {"agree": 10, "disagree": 0}}, "all methods": {"on_each_member's_sign": {"agree": 5, "disagree": 0}, "on_each_pair's_order": {"agree": 10, "disagree": 0}}, "HSE06-D3(BJ) against r²SCAN+rVV10": {"on_each_member's_sign": {"agree": 5, "disagree": 0}, "on_each_pair's_order": {"agree": 10, "disagree": 0}, "mean_difference": -0.356, "mean_absolute_difference_as_percent_of_the_mean_size": 13.4, "mean_absolute_difference_in_changes_between_members_as_percent_of_their_mean_size": 3.3}, "rev-vdW-DF2 against r²SCAN+rVV10": {"on_each_member's_sign": {"agree": 5, "disagree": 0}, "on_each_pair's_order": {"agree": 10, "disagree": 0}, "mean_difference": -0.732, "mean_absolute_difference_as_percent_of_the_mean_size": 27.5, "mean_absolute_difference_in_changes_between_members_as_percent_of_their_mean_size": 22.9}, "ωB97M-V against r²SCAN+rVV10": {"on_each_member's_sign": {"agree": 5, "disagree": 0}, "on_each_pair's_order": {"agree": 10, "disagree": 0}, "mean_difference": 0.006, "mean_absolute_difference_as_percent_of_the_mean_size": 1.3, "mean_absolute_difference_in_changes_between_members_as_percent_of_their_mean_size": 5.8}, "RPBE against r²SCAN+rVV10": {"on_each_member's_sign": {"agree": 5, "disagree": 0}, "on_each_pair's_order": {"agree": 10, "disagree": 0}, "mean_difference": -1.63, "mean_absolute_difference_as_percent_of_the_mean_size": 61.3, "mean_absolute_difference_in_changes_between_members_as_percent_of_their_mean_size": 29.4}}}]}